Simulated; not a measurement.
{"formula": "Na4CdU3N8", "space_group": "R-3m", "property": "point defect", "of": {"defect": "Na vacancy", "site": ["Na", "9e", 0.5, 0, 0]}, "method": {"name": "HSE06 supercell at one k-point, with the atoms held where r²SCAN left them after a search in PBEsol, and corrected for its size", "program": "VASP 6.6.1, with our DFT code for the band gap and the permittivities, and pydefect 0.10.1 for the correction"}, "notes": ["Only the nearest neighbours are listed, so longer bonds may be left out.", "The remaining notes are on the crystal's structure and ground state.", "One of its competing phases is an azide, and r²SCAN makes azides too stable beside N₂. So an azide can seem stable though the real one would release energy by giving off N₂.", "In our tests against measurement, r²SCAN bound U₂N₃ too strongly, by 0.12 to 0.15 eV per atom, though it had UN's formation energy right.", "With spin–orbit coupling a gap in r²SCAN is usually too narrow, so it needn't be nearer the real one than the gap without."], "caution": "Some of these results are doubtful; see the notes after them.", "values": {"host_band_gap_eV": 2.27, "stable_charges": null, "transition_levels": [{"charges": "+2/-1", "above_valence_band_eV": null, "below_conduction_band_eV": null}]}, "structure": {"cell": {"a": 6.901, "c": 16.82}, "sites": [["Na", "3a", 0, 0, 0], ["Na", "9e", 0.5, 0, 0], ["Cd", "3b", 0, 0, 0.5], ["U", "9d", 0.5, 0, 0.5], ["N", "6c", 0, 0, 0.23], ["N", "18h", 0.1482, 0.8518, 0.1037]], "relaxed_in": "r²SCAN", "starting_structure": "a calculated one from the Alexandria database"}, "ground_state": {"method": "r²SCAN", "program": "our DFT code", "energy_above_hull_meV_per_atom": 27, "magnetic_order": "none"}, "notes_on_the_results": {"notes": ["Charges from +3 to −1 were calculated, in a supercell of 64 atoms whose images lie 9.7 Å apart. There, at one mean-value k-point, away from Γ, VASP relaxed 15 defect structures with PBEsol, and then, with r²SCAN, the best at each charge that the defect held. A relaxation stops, often at its first step in the second functional, once it is predicted to gain under 4 meV more in the first or 8 meV in the second, and that gain is counted. One that runs out of steps may have up to 50 meV left. The size correction (after Kumagai and Oba) uses a static permittivity of 9 to 30 by axis. Of two sites it is on the one that is lowest at a charge of −1, by 0.73 eV in PBEsol. Its other charges were started only there, and on another site its levels may differ.", "VASP then ran HSE06 on five of the defect's structures and on the perfect cell, with the atoms held. Those are the states that were stable in r²SCAN or might become so, and the hybrid hasn't tested any other charge. The valence-band top is the perfect cell's highest level, moved by r²SCAN's step from its k-point to the true top, and the gap of 2.3 eV is HSE06's by our DFT code. These values leave out spin–orbit coupling, which narrows the ground state's gap by 0.21 eV.", "The study in r²SCAN has these doubts. The closed shell at a charge of +1 came out unstable beside a stable open one, from whose structure it wasn't started. So a lower form or spin of it may have been missed, and its energy and levels aren't settled. With the Fermi level at the valence-band top, Cd on Na's site and a distant vacancy of Cd together cost 1.1 eV less, so there this vacancy may turn into such a pair. The hybrid ran only on its structures, so a level beside a charge of +1 isn't settled here either.", "As the Fermi level rises through the gap, the defect's charge seems to go from +2 to −1. (+2/−1) isn't settled, and came out 0.40 eV above the valence-band top and 1.87 eV below the conduction-band bottom. It takes more than one electron at once (negative U), and there the charge +1 lies 0.07 eV higher and 0 lies 0.36 eV higher by a hydrogen-like estimate.", "Counting from the valence-band top, the study from r²SCAN's energies, in the same gap, has (+3/+2) at 0.04 eV; (+2/−1) at 0.13 eV. Not all of that study's levels are settled.", "At a charge of −1, its 6 nearest N (at first 2.64 to 2.74 Å away) move about 0.1 Å outwards. At a charge of +2, with one unpaired electron and 67% of the atoms' spin on one N and one U, one N atom nearby moves 2.5 Å, into the empty site, and then has 1 N at 1.27 Å.", "At a charge of +2, HSE06 leaves a force of 1.0 eV/Å, net of any in the perfect cell, on an atom, so that state might gain up to some tenths of an eV by relaxing.", "Much of the conduction-band bottom lies on U, whose 5f levels r²SCAN misplaces, so the defect's levels are less sure than usual.", "The remaining notes are on the crystal's structure and ground state.", "At its size, the gap in r²SCAN is typically 20 to 40% too narrow, by our tests, and can be under half the real one."], "on_the_method": {"known_error": "This sort of defect wasn't checked systematically, but donors' levels deeper than 0.1 eV were 0.3 eV from measured ones on average, and anion vacancies' 0.5 eV."}}, "run_times": {"this_property": ["Our DFT code, r²SCAN single point (16 atoms, 50 k-points): 9 s on 4 vCPUs (Intel Xeon).", "Our DFT code, HSE06 single point (16 atoms, 4×4×4 k-mesh): 36 s on 16 vCPUs (Intel Xeon).", "Our DFT code, r²SCAN single point with band energies (16 atoms, 108 k-points, bands at 4 k-points): 18 s on 4 vCPUs (Intel Xeon).", "Our DFT code, r²SCAN DFPT Γ-point phonons, permittivity and Born charges with their ground state (16 atoms, 98 k-points, 256-point k-mesh for the field's response in a reduced basis): 19 min on 16 vCPUs (Intel Xeon).", "pydefect, finite-size charge corrections, 21 runs: 2 to 4 s each on 4 vCPUs, summing to 52 s.", "Its runs, timed or not, include those on the perfect crystal, and the semilocal search for the defect's structures."]}}